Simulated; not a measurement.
{"formula": "Ti5CoGa4", "space_group": "P4/mmm", "property": "magnetocrystalline anisotropy and orbital moments", "method": {"name": "r²SCAN with spin–orbit coupling, in the projected form, by second variation, summed by tetrahedra", "program": "dft", "known_error": "On 20 ferromagnetic metals in our tests, given their measured structures and orders, it had the measured easy direction for 16 and the anisotropy constant within a factor of two for 10, but another order can reverse its sign. r²SCAN has no unique form for spins that can tilt. On 60 random magnets with small cells, in the DFT code but with smearing, older PAW data and coarser k-meshes, the spin–orbit part in its multicollinear form, which we trust less, differed from the projected form's by a median of 21%, and had the other sign for 6. In the projected form, second variation came within 10% of self-consistent runs for 56 of the 58 of those that had both."}, "notes": ["The anisotropy is for 0 K, and includes the dipolar energy. We haven't tested the orbital moments against measurements.", "An element's sites are numbered as they come in the structure.", "The remaining notes are on the crystal's structure and ground state.", "r²SCAN puts the magnetic metals Cr, Fe and Co too low in energy beside many of their compounds, so one that has been made can seem unstable, most of all where that element is among its competing phases.", "r²SCAN can give a metal moments that are too large, or that the real one lacks, and can choose the wrong order."], "caution": "The crystal's structure or ground state is in some doubt; see the notes after the results.", "values": {"anisotropy_constant_MJ_per_m3": 0.0049, "anisotropy_energy_meV_per_magnetic_atom": 0.0046, "easy_axis": "c", "direction_is_clear_of_the_k_point_error": true, "orbital_moments_μB": {"spins along c": {"Ti1": -0.002, "Ti2": -0.002, "Ti3": -0.005, "Co": 0.043}, "spins along a": {"Ti1": -0.002, "Ti2": -0.002, "Ti3": -0.005, "Co": 0.039}}}, "structure": {"cell": {"a": 2.819, "c": 18.915}, "sites": [["Ti", "1a", 0, 0, 0], ["Ti", "2g", 0, 0, 0.2077], ["Ti", "2g", 0, 0, 0.415], ["Co", "1d", 0.5, 0.5, 0.5], ["Ga", "2h", 0.5, 0.5, 0.1038], ["Ga", "2h", 0.5, 0.5, 0.3105]], "relaxed_in": "r²SCAN", "starting_structure": "a calculated one from the Alexandria database"}, "ground_state": {"method": "r²SCAN", "program": "dft", "energy_above_hull_meV_per_atom": 49, "magnetic_order": "antiferromagnetic", "kind_of_order_is_decided_in_this_method": false}, "notes_on_the_results": {"notes": ["In the calculated order, spins are parallel out to 18.05 Å, and opposed in 1/5 of the Co–Co pairs at 18.91 Å and in all at 19.12 Å. The real crystal's pattern can be another.", "Spin–orbit coupling is added to the collinear state by second variation. In r²SCAN the spin moments within atomic spheres are Ti1 0.15, Ti2 ±0.15, Ti3 ±0.10, Co ±1.20 μB.", "The easy axis is c. Spins at right angles to it, along a, cost 0.0046 meV per magnetic atom more, so K = 0.0049 MJ/m³, to within about 0.0005 from the k-points and how they are summed.", "In meV per magnetic atom, the energy along a less that along c is made of +0.0207 from spin–orbit coupling in second variation with smearing, −0.0009 from removing the smearing and −0.0152 from the dipolar fields between the atoms (without a sample's shape). Half the change in each element's spin–orbit energy is Ti +0.0024, Co +0.0211, Ga −0.0028. That splits what two elements cause together equally between them, and would add up to the first part if second order were exact.", "Orbital moments are means over a site's atoms, projected on orthogonalised (Löwdin) atomic orbitals, in second variation, and positive where parallel to the atom's spin.", "The dipolar part is summed over the spin density of the run without spin–orbit coupling. It leaves out each atom's field on itself, taking an atom to be all the points that lie nearest to it. With touching spheres as the atoms, it would be −0.0150 meV per magnetic atom, in place of −0.0152.", "In its projected form, r²SCAN sees the spin density only along the direction that is being tested, so a tilt of the spins away from that direction has no exchange field.", "The moments in this calculation differ from the ground state's by up to 0.15 μB, so it may be in another electronic state, with another anisotropy.", "The finest k-mesh has 1,352 points. The directions' energies are summed on it by tetrahedra, which have no smearing but converge more slowly with the k-mesh. The density, the spin and orbital moments and the elements' shares have a Gaussian smearing of 0.1 eV. The PAW data and the cutoff, of 561 eV, are the defaults of the DFT code.", "The remaining notes are on the crystal's structure and ground state.", "The magnetic order is undecided, since the lowest states are too close to rank with confidence."]}, "run_times": {"this_property": ["r²SCAN single point (20 atoms, 169 k-points, spin-polarised): 2.3 min on 8 vCPUs (Intel Xeon).", "NumPy and SciPy, dipolar sum over the spin density: 33 s on 8 vCPUs (Intel Xeon).", "r²SCAN single point with force-theorem magnetic anisotropy, continued from the converged state, 2 runs (20 atoms, 169 k-points, spin-polarised): 5.6 min and 26 min (1,352-point k-mesh for the non-self-consistent bands) on 8 vCPUs (Intel Xeon).", "Together these used 4.6 vCPU-hours."]}}